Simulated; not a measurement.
{"step": "COH* → CO* + H*", "face": "MnP-type RhSi(011)", "about": "Part of a network of reactions for the thermal atomic layer deposition of RhSi on itself. The slab was cut from the crystal at rev-vdW-DF2's lattice (a = 5.570, b = 3.107, c = 6.393 Å), and is 7.0 Å thick, with its lowest 50% of atoms held and Si outermost. In rev-vdW-DF2 it had the lowest surface energy of 38 endings of 9 low-index faces that aren't polar, each in its smallest cell, at chemical potentials midway between those of the film's equilibria with its two neighbouring solids. In rev-vdW-DF2's tests of this slab with Cl, CO and an adatom, a finer k-mesh than the energies' moved an energy of adsorption by up to 0.02 eV (1.2%), and more held layers by 0.05 eV (3.8%), where the percentages are of those energies' mean size. The film is taken to be this form of the crystal, though it may grow in another, or be amorphous.", "method": "Plane-wave PAW DFT in our DFT code. rev-vdW-DF2 made the structures and vibrations, from starts that learned potentials proposed, and r²SCAN+rVV10, optB88-vdW and RPBE are single points on those structures. optB88-vdW is close kin to rev-vdW-DF2, so their agreement shows little, and RPBE has no dispersion, so it binds large fragments too weakly. A star marks what is adsorbed. Each fragment is alone in its cell on a clean face, where a film that grows is crowded and rough. Energies are electronic, with no zero-point energy unless they say so. The slab is Rh48Si48, with its lowest 48 atoms held, in a cell of 1.58 nm² by 22.5 Å, with a dipole correction. Its k-mesh is 2×2 shifted for structures and 2×2 shifted for energies, which are extrapolated from a Gaussian smearing of 0.2 eV. Each energy had a search for lower electronic states. rev-vdW-DF2's also tested for a magnet, and the other methods have spin only where it found one. Wavenumbers are with the slab held still, so by the reduced mass the stretch of a bond to one of its atoms is too low, by up to about half where that atom is much the lighter. Reactants and products are each at their lowest found, and apart, from runs that aren't among those timed here. Atoms count as bonded within 1.22 times the sum of their covalent radii plus 0.1 Å, and hollows of different stacking aren't told apart.", "search": "The learned potential PET-MAD began 18 scans and 40 guesses with the bonds half made, and refined the lowest, which it also tried at 24 other places. Another learned potential climbed from 32 copies of the lowest tops. DFT tried 3 of the lowest paths, and a lower one may exist. Moves between sites and conformers are taken to be faster than the step. One calculator jumped between all these structures, which is the likely cause of any warning on its trajectory's energy.", "known_errors": ["Against 15 barriers of small molecules on Ru, Rh, Ir and NiAl, derived from measurements (three are those of functionals that match molecular beams, one of them RPBE), the mean absolute error was 0.41 eV (46% of the mean size) in rev-vdW-DF2, 0.50 (55%) in r²SCAN+rVV10, 0.35 (39%) in optB88-vdW and 0.16 (18%) in RPBE. On average rev-vdW-DF2 put the 7 from the gas 0.56 eV (77%) too low, the 5 splittings on the surface 0.29 eV (31%) too low and the 3 recombinations 0.28 eV (22%) too high. In rev-vdW-DF2, 29 differences between them of over 0.2 eV (0.87 on average) were 58% off, and 86% had the right sign. So rev-vdW-DF2 missed our pass mark (0.2 eV and 25%, with differences under 50% off and 85% right in sign). RPBE met it. Trends between faces are barely tested. No measured case had a halogen, a precursor or a large ligand, or was on Mo or a silicide.", "A random 162 steps were searched again on PET-MAD alone, about three times as hard and from another seed. In rev-vdW-DF2 its top was over 0.1 eV lower (about 14% of a typical barrier) in 24, and that much higher in 11. Only 10 of the lower ones were converged saddles that lead to the products, and those were at most 0.5 eV lower.", "As a test of the program alone, VASP made r²SCAN+rVV10 single points on the same structures for 1099 steps of smaller fragments without spin. Its barriers differed from our DFT code's by a mean 0.004 eV (0.6% of their mean size), and by at most 0.03."], "outcome": "The top is a saddle that was converged on DFT's forces, with a negative curvature along its mode. DFT relaxations from its two sides gave the structures before and after it. Those could stop at 0.05 eV/Å, so either may be a shelf and no true minimum.", "top_above_the_reactants_eV": {"rev-vdW-DF2": 0.33, "r²SCAN+rVV10": 0.4, "optB88-vdW": 0.37, "RPBE": 0.46, "range": "0.13 eV, 33% of their mean size (0.07 eV without RPBE)"}, "reaction_energy_eV": {"rev-vdW-DF2": -1.38, "r²SCAN+rVV10": -1.4, "optB88-vdW": -1.47, "RPBE": -1.42, "range": "0.09 eV, 6% of their mean size (0.09 eV without RPBE)", "signs": "agree"}, "rates": {"about": "By transition-state theory, at kT/h over the highest in free energy of the top and the two sides, with no tunnelling, diffusion or count of equivalent paths. Where two fragments meet, a constant is per site, and is to be multiplied by both coverages. The adsorbate's atoms vibrate harmonically on a rigid slab, with imaginary modes and those under 50 cm⁻¹ raised to that, which understates the entropy of what is loosely bound.", "°C": [200, 300, 400], "forward": {"rev-vdW-DF2_zero_point_change_to_the_top_eV": -0.19, "rev-vdW-DF2_prefactor_over_the_top_at_300_°C_per_s": "4.1e+12", "log10_rate_constant_per_s": {"rev-vdW-DF2": [11.1, 11.4, 11.6], "r²SCAN+rVV10": [10.3, 10.8, 11.1], "optB88-vdW": [10.7, 11.1, 11.3], "RPBE": [9.7, 10.3, 10.7], "range": [1.4, 1.1, 0.9], "range_without_RPBE": [0.8, 0.6, 0.5]}}, "backward": {"rev-vdW-DF2_zero_point_change_to_the_top_eV": -0.08, "rev-vdW-DF2_prefactor_over_the_top_at_300_°C_per_s": "2.1e+12", "log10_rate_constant_per_s": {"rev-vdW-DF2": [-5.1, -2.1, 0.1], "r²SCAN+rVV10": [-6.1, -2.9, -0.6], "optB88-vdW": [-6.4, -3.1, -0.8], "RPBE": [-6.9, -3.6, -1.2], "range": [1.8, 1.5, 1.3], "range_without_RPBE": [1.3, 1.0, 0.9]}}}, "in_rev-vdW-DF2": {"apart": {"COH*": "C to 1 Rh and 1 Si", "CO*": "C to 2 Rh", "H*": "H to 1 Si"}, "along_the_path": {"before": {"eV_against_the_top_on_the_structures_mesh": -0.3, "parting_O2–H3_Å": 0.99, "bonded": "C to 1 Rh and 1 Si"}, "top": {"eV_against_the_top_on_the_structures_mesh": 0.0, "parting_O2–H3_Å": 1.27, "bonded": "C to 1 Rh and 1 Si; H to 1 Rh"}, "after": {"eV_against_the_top_on_the_structures_mesh": -0.98, "parting_O2–H3_Å": 2.77, "bonded": "C to 1 Rh and 1 Si; H to 1 Rh"}}, "at_the_top": {"bonds_to_the_slab_Å": {"C1–Si(s)": [1.88], "C1–Rh(s)": [2.0], "H3–Rh(s)": [1.86]}, "own_bonds_Å": {"C1–O2": 1.25}, "bader_charge_e": -0.63, "bader_charges_e": {"C1": 0.11, "O2": -1.05, "H3": 0.31}, "work_function_eV": {"clean": 4.84, "with_it": 4.89}, "d_band_centre_of_the_bonded_atoms_when_clean_eV": -2.06, "largest_move_of_a_slab_atom_Å": 0.25, "wavenumbers_cm-1": "1314i 145 287 385 414 536 688 1124 1526", "structure_Å": "C1 0.00 0.00 1.09; O2 0.92 -0.49 1.78; H3 1.50 -1.31 1.01; Rh(s) -0.73 -0.92 -0.53; Si(s) -0.59 1.56 0.23; Rh(s) 1.90 -1.90 -0.72"}}, "run_times": ["a search for a fragment's poses with the learned potential PET-MAD (99 atoms): 169 s on 16 vCPUs (AMD EPYC).", "a search for a step's saddles with the learned potential PET-MAD (99 atoms): 901 s on 16 vCPUs (AMD EPYC).", "rev-vdW-DF2 search for a saddle and its ends in our DFT code, with the learned potential PET-MAD choosing the steps (99 atoms): 835 s on 16 vCPUs (AMD EPYC).", "rev-vdW-DF2 relaxation of a slab in our DFT code (96 atoms): 34 s on 16 vCPUs (AMD EPYC).", "rev-vdW-DF2 single point on a slab in our DFT code, with a search for lower electronic states, 3 runs (96 to 99 atoms): 20 to 224 s each on 16 vCPUs (AMD EPYC).", "r²SCAN+rVV10 single point on a slab in our DFT code, with a search for lower electronic states, 2 runs (96 to 99 atoms): 98 to 114 s each on 16 vCPUs (AMD EPYC).", "optB88-vdW single point on a slab in our DFT code, with a search for lower electronic states, 2 runs (96 to 99 atoms): 34 to 38 s each on 16 vCPUs (AMD EPYC).", "RPBE single point on a slab in our DFT code, with a search for lower electronic states, 2 runs (96 to 99 atoms): 19 to 25 s each on 16 vCPUs (AMD EPYC).", "searches for saddles and their ends with a learned potential, and not DFT (99 atoms): 24 s on one shared H100.", "rev-vdW-DF2 force constants of an adsorbate by finite differences in our DFT code (99 atoms): 275 s on 16 vCPUs (AMD EPYC)."]}